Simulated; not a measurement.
{"formula": "HgP2", "space_group": "P6_3/mmc", "property": "Seebeck coefficient against doping and temperature", "of": {"carriers": "holes"}, "method": {"name": "Boltzmann equation at a constant relaxation time, on r²SCAN's bands with spin–orbit coupling and without rVV10", "program": "The DFT code and BoltzTraP2 26.3.1", "known_error": "In our tests on 18 doped crystals with gaps under 1 eV in r²SCAN, it missed 76 measured coefficients by 24 μV/K in the median, and nine in ten by under 100."}, "notes": ["BoltzTraP2 interpolated the bands from 300 k-points that symmetry leaves distinct, and misses further points near the edges by about 2 meV.", "Each mass is that of one parabolic band with as many holes and the same conductivity or Seebeck coefficient. Those are of the holes alone, and count the undoped crystal's own among them.", "The values without an axis are for grains of all orientations side by side.", "While one sign of carrier conducts, the coefficient depends on how the relaxation time changes with energy, and not on its length. The second set of values has scattering in proportion to the density of states, which in doped crystals missed measurements by more, nearly always falling short, and sometimes had the wrong sign.", "Doping only moves the Fermi level in the static crystal's bands, which is crude at 10²¹ per cm³. Phonon drag and polarons are left out, and whether the crystal can be so doped or so heated isn't calculated."], "caution": "Some of these results are doubtful; see the notes after them.", "values": {"net_doping_per_cm3": [1e+18, 1e+19, 1e+20, 1e+21], "seebeck_coefficient_microvolt_per_K": {"300 K": [358, 177, 76, 96], "600 K": [57, 305, 206, 147], "900 K": [-67, 90, 294, 179]}, "seebeck_coefficient_with_scattering_by_density_of_states_microvolt_per_K": {"300 K": [294, 118, 12, 13], "600 K": [247, 202, 54, 20], "900 K": [84, 142, 113, 47]}, "seebeck_coefficient_by_axis_microvolt_per_K": {"a": {"300 K": [370, 188, 82, 99], "600 K": [-13, 310, 210, 153], "900 K": [-119, 41, 298, 187]}, "c": {"300 K": [347, 164, 66, 92], "600 K": [177, 298, 201, 138], "900 K": [46, 182, 288, 166]}}, "conductivity_over_relaxation_time_1e18_per_ohm_m_s": {"300 K": [0.13, 1.2, 9.1, 66], "600 K": [0.3, 1.0, 8.3, 67], "900 K": [2.0, 2.1, 7.7, 66]}, "conductivity_over_relaxation_time_by_axis_1e18_per_ohm_m_s": {"a": {"300 K": [0.095, 0.94, 8.4, 56], "600 K": [0.28, 0.86, 7.4, 59], "900 K": [2.1, 2.0, 7.0, 61]}, "c": {"300 K": [0.19, 1.7, 10, 88], "600 K": [0.33, 1.3, 9.9, 81], "900 K": [1.9, 2.2, 9.1, 76]}}, "undoped_seebeck_coefficient_microvolt_per_K": {"300 K": -121, "600 K": -115, "900 K": -85}, "undoped_seebeck_coefficient_with_scattering_by_density_of_states_microvolt_per_K": {"300 K": 420, "600 K": 192, "900 K": 74}, "undoped_seebeck_coefficient_by_axis_microvolt_per_K": {"a": {"300 K": -278, "600 K": -188, "900 K": -136}, "c": {"300 K": 148, "600 K": 30, "900 K": 28}}, "undoped_conductivity_over_relaxation_time_1e18_per_ohm_m_s": {"300 K": 0.0028, "600 K": 0.29, "900 K": 2.0}, "undoped_conductivity_over_relaxation_time_by_axis_1e18_per_ohm_m_s": {"a": {"300 K": 0.0027, "600 K": 0.29, "900 K": 2.1}, "c": {"300 K": 0.0031, "600 K": 0.29, "900 K": 1.9}}, "undoped_carriers_of_each_sign_per_cm3": {"300 K": 1e+16, "600 K": 1.3e+18, "900 K": 1e+19}, "fermi_level_below_the_valence_band_top_eV": {"300 K": [-0.04, 0.03, 0.17, 0.33], "600 K": [-0.12, -0.03, 0.12, 0.31], "900 K": [-0.14, -0.1, 0.05, 0.28]}, "conductivity_mass_in_electron_masses": {"300 K": [0.22, 0.24, 0.31, 0.42], "600 K": [0.28, 0.29, 0.34, 0.42], "900 K": [0.35, 0.35, 0.38, 0.43]}, "seebeck_mass_in_electron_masses": {"300 K": [0.35, 0.36, 0.57, 3.4], "600 K": [0.59, 0.63, 1.1, 3.0], "900 K": [1.3, 1.4, 1.7, 2.7]}, "highest_power_factor_over_relaxation_time_1e10_W_per_m_K2_s": {"300 K": 61, "600 K": 140, "900 K": 210}, "doping_at_that_power_factor_per_cm3": {"300 K": 1e+21, "600 K": 1e+21, "900 K": 1e+21}, "seebeck_coefficient_at_that_power_factor_microvolt_per_K": {"300 K": 96, "600 K": 147, "900 K": 179}, "with_a_coefficient_of_at_least_100_microvolt_per_K": {"highest_power_factor_over_relaxation_time_1e10_W_per_m_K2_s": {"300 K": 60}, "doping_at_that_power_factor_per_cm3": {"300 K": 9e+20}, "seebeck_coefficient_at_that_power_factor_microvolt_per_K": {"300 K": 100}}, "gap_of_these_bands_eV": 0.36}, "structure": {"cell": {"a": 3.264, "c": 14.633}, "sites": [["Hg", "2b", 0, 0, 0.25], ["P", "4f", "1/3", "2/3", 0.042]], "relaxed_in": "r²SCAN+rVV10", "starting_structure": "a calculated one from the Alexandria database"}, "ground_state": {"method": "r²SCAN+rVV10", "program": "dft", "energy_above_hull_meV_per_atom": 38, "magnetic_order": "none"}, "notes_on_the_results": {"notes": ["The undoped crystal's own electrons and holes change the coefficient by 10 μV/K or more up to 10¹⁹ per cm³ at 600 K and up to 10²⁰ at 900 K, and the second set's often at heavier doping and lower temperature too. Those values, of which some even have their sign reversed, hang on the gap, and on giving electrons and holes the same relaxation time. r²SCAN usually makes a gap too narrow. HSE06 gives these bands a gap of 0.27 eV.", "The bands have a gap of 0.36 eV, against a gap of 0.40 eV without spin–orbit coupling.", "Within 0.3 eV of their top, the valence bands have maxima at K (2 valleys), at Γ (one valley, 0.29 eV lower) and at a point near k = (0.43, 0.13, 0) (6 valleys, 0.29 eV lower). Here k is in the reciprocal axes of the conventional cell. Valleys with a barrier of under 15 meV between them count as one.", "The undoped values hang on the gap, and the coefficient above all on the assumption that electrons and holes have the same relaxation time. At 300, 600 and 900 K the two sets disagree even in its sign, so the bands alone don't settle it. At 300 K they hold only for a perfect crystal, since a real one's defects can outnumber so few carriers.", "The highest power factor is sought among the dopings of 10¹⁷ to 10²¹ per cm³ that give the coefficient the carriers' own sign, and leave the Fermi level within 0.5 eV of the gap. At 300, 600 and 900 K it is still rising at one of those limits. At 300 K its coefficient is under 100 μV/K in size, so the carriers' own conduction of heat would leave a poor thermoelectric.", "The remaining notes are on the crystal's structure and ground state.", "Another structure of this formula, one built by analogy with a form of CdP₂, in space group Pna2_1, lies 34 meV per atom below the crystal.", "In r²SCAN+rVV10, a gap as narrow as this crystal's is often half the real one, or less."]}, "run_times": {"this_property": ["r²SCAN single point, 2 runs (6 atoms): 5 s (98 k-points) and 7 s (432 k-points) on 4 vCPUs (AMD EPYC).", "r²SCAN single point with band energies, 3 runs (6 atoms, 300 k-points): from 4 s (bands at 10 k-points) to 7 s (bands at 98 k-points) on 4 vCPUs, summing to 17 s.", "r²SCAN+SOC single point with band energies, 3 runs (6 atoms, 162 k-points): from 6 s (bands at 38 k-points) to 16 s (bands at 139 k-points) on 16 vCPUs (AMD EPYC), summing to 34 s.", "r²SCAN+SOC single point with band energies (6 atoms, 162 k-points, bands at 21 k-points): 11 s on 4 vCPUs (AMD EPYC).", "BoltzTraP2, band interpolation and Boltzmann transport (6 atoms, 6 bands, 300 irreducible k-points): 32 s on 4 vCPUs (AMD EPYC).", "BoltzTraP2, band interpolation and search for valleys (6 atoms, 6 bands, 300 irreducible k-points): 26 s on 4 vCPUs (AMD EPYC).", "Together these used 16 vCPU-minutes."]}}